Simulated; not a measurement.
{"formula": "Fe4Ni3", "space_group": "P-1", "property": "magnetic moments under pressure", "method": {"name": "r²SCAN, from cells of slightly less and more volume with the shape and atoms relaxed, at 0 K", "program": "dft", "known_error": "In our tests of r²SCAN on three strongly magnetic metals, the net moment's fall with pressure was within 12% of the measured one in two of them, but three times too small in YFe₂, and in 29 crystals whose d ln m/d ln V was 1 or more, another meta-GGA found no magnetic order in half, and typically differed by a factor of two in the rest."}, "notes": ["The remaining notes are on the crystal's structure and ground state.", "r²SCAN puts the magnetic metals Cr, Fe and Co too low in energy beside many of their compounds, so one that has been made can seem unstable, most of all where that element is among its competing phases.", "r²SCAN can give a metal moments that are too large, or that the real one lacks, and can choose the wrong order."], "structure": {"cell": {"a": 5.012, "b": 5.665, "c": 6.175, "alpha": 67.91, "beta": 89.08, "gamma": 77.45}, "sites": [["Fe", "1a", 0, 0, 0], ["Fe", "1d", 0.5, 0, 0], ["Fe", "2i", 0.0785, 0.7103, 0.4334], ["Fe", "2i", 0.2192, 0.142, 0.2932], ["Fe", "2i", 0.3646, 0.5638, 0.148], ["Ni", "2i", 0.1402, 0.4305, 0.859], ["Ni", "2i", 0.2841, 0.8572, 0.7154], ["Ni", "2i", 0.4254, 0.2839, 0.5756]], "relaxed_in": "r²SCAN", "starting_structure": "a calculated one from the Alexandria database"}, "values": {"log_moment_slope_with_log_volume": 0.52, "hydrostatic_bulk_modulus_GPa": 189}, "ground_state": {"method": "r²SCAN", "program": "dft", "energy_above_hull_meV_per_atom": 29, "magnetic_order": "ferromagnetic"}, "notes_on_the_results": {"notes": ["With 2% less and more volume (steps of 0.02 in ln V), and the shape and atoms relaxed, in the same magnetic order, the pressure changes by +3.95 and −3.61 GPa, which is a bulk modulus of 189 GPa. Each 1% of volume changes a by 0.31%, b by 0.36% and c by 0.34%, and the angles too.", "The integral of the spin density's size, which is 2.17 μB per atom, changes by −1.05% when squeezed and by +1.01% when stretched, so d ln m/d ln V is 0.52. The net moment changes by −0.117 and +0.112 μB per formula unit."]}, "run_times": {"this_property": ["r²SCAN relaxation in a fixed cell, 11 runs (14 atoms, 560 k-points, spin-polarised): from 72 s (2 steps) to 2.4 min (3 steps) on 16 vCPUs (AMD EPYC), summing to 19 min."]}}